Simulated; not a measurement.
{"material": "amorphous SiO₂/largely crystalline HfO₂ with an oxide layer of 50% Mg and 50% Tm, at 3.6×10¹⁴ cations/cm²", "family": "thinner and thicker dipole layers between amorphous silica and largely crystalline hafnia", "design": {"dopant": "Mg", "codopant": "Tm", "share": 50, "cations": 4}, "added_cations_1e14_per_cm2": {"Mg": 1.81, "Tm": 1.81}, "method": "Learned potentials made this structure. NEP89 quenched the two films, and PET-MAD relaxed them, and then, with every mass set to 25 u, melted the middle of the stack at 5000 K, held it at 3200 K for 4.5 ps, cooled it to 1400 K in 9 ps and then to 100 K, and relaxed it. r²SCAN in our DFT code at 500 eV (PAW, Γ point, dipole correction) then relaxed it for up to 12 steps, towards 0.12 eV/Å. Atoms tagged 0 stayed where the potentials put them, and those tagged 2 moved as one body. The undoped stacks' and crystalline oxides' values were calculated beforehand in our DFT code, with the same PAW files. A threshold shift is the vacuum step of a blank, which is the same stack with a layer of HfO₂, less this stack's. The learned potential is poor for open 4f shells, so it melted Lu in place of Tm, and only the DFT relaxation tells the two apart. There Tm is trivalent, with its 4f electrons held in the core, so their levels are left out of the gap. The blank's layer has as many cations as this one. What HSE06 adds to the blank is taken from a blank with eight. No cell was tested for whether bonds still join the silica to the hafnia.", "check_against_measurements": "At this dose the method failed its check. With La, Al and Y, mean shifts from the blank were 0.165 V off, where predicting no shift gives 0.166, though the three came out in the measured order. From the stack with no layer, which wasn't the check's zero, they were 0.05 V off. The measured values were interpolated or scaled from other doses, and the other elements and quantities are unchecked at this one. Measured with Mg alone, in other stacks: −0.2 V (Ritzenthaler et al., ICICDT 2015) and −0.5 V (Sato et al., VLSI Symposium 2008), both at unknown doses. No measured shift was compared for Tm.", "limits": "There is no silicon channel, gate metal or fixed charge, and the layer was put at the interface by hand. The potentials have no explicit long-range electrostatics. PET-MAD's energies favour large dipoles more than r²SCAN's do, so it probably exaggerates differences between layers. The slab's free faces can set its gap. The melt's height is fixed by an assumed volume for each oxide, which the added thickness mostly repeats.", "note": "This is one small glass. Its step scatters from glass to glass by 0.6 to 1.2 V, depending on the layer, so only the mean of many is a prediction. A state's shares are as our DFT code divides it among the atoms, and another division would give other shares.", "caution": "Some of these results are doubtful; see the notes after them.", "zero_of_the_shifts": "The blank only adds HfO₂ to HfO₂, which should shift nothing, yet its vacuum step lies 0.21 ± 0.05 V from that of the stack with no layer, for an unknown cause. So the zero of these shifts is unsure by about that much, and those from the blank were mostly more negative than the measured ones.", "threshold_shift_of_all_cells_V": {"mean": -0.26, "standard_error": 0.084, "cells": 127, "mean_from_the_stack_with_no_layer": -0.047}, "r2SCAN": {"vacuum_step_hafnia_less_silica_eV": -1.336, "slab_gap_eV": 4.114, "highest_filled_state_shares": {"O": 0.95, "Si": 0.03, "Hf": 0.02, "Mg": 0.01, "Tm": 0.0}, "lowest_empty_state_shares": {"O": 0.43, "Si": 0.0, "Hf": 0.56, "Mg": 0.0, "Tm": 0.0}, "threshold_shift_V": -0.055, "largest_force_left_eV_per_angstrom": 0.335, "dopants": {"Mg": {"effective_coordination_number": 3.35, "oxygen_bond_angstrom": 1.928, "share_of_its_oxygens_on_Si": 0.71, "share_of_its_oxygens_on_Hf": 0.57}, "Tm": {"effective_coordination_number": 6.2, "oxygen_bond_angstrom": 2.239, "share_of_its_oxygens_on_Si": 0.36, "share_of_its_oxygens_on_Hf": 0.73}}, "Si_O_Si_bridges": 42, "oxygens_on_one_Si": 12, "O_O_bonds": 0}, "structure_from_the_learned_potentials": {"cell_angstrom": [10.5, 10.5, 28.0], "elements": "O O O O O O O O O O Si O O Si O Si O Si Si Si O O Si O Si Si O O O O O O O O O Si Si Si Si O O O O Si Si Si Si O O O O O O Si O Si Si Si O Si Si O O O Si O O O O O O O O O Hf O O Hf O O O O Hf Hf O Hf Hf O O O O O O O Hf Hf Hf O O O Hf O O O O Hf O O O O O Hf Hf O O O O Hf O O O Hf Hf O O Hf Hf O O O Hf O Hf O O Hf Hf O Hf O Hf O O O O O O O Mg Mg O Tm Tm", "tags": "111111010110011001101100110001111110100000001100101011010100010101000000212212122222111121121111122112211112221212222211212122112222211111212211111111111", "positions_angstrom": [[0.883, 5.193, 12.877], [0.545, 6.686, 10.766], [9.96, 9.863, 11.281], [1.414, 0.532, 10.15], [9.56, 4.569, 11.19], [0.711, 2.635, 11.686], [4.453, 9.65, 7.013], [7.645, 8.336, 15.021], [8.537, 1.467, 6.565], [8.378, 6.852, 10.877], [0.953, 6.731, 12.338], [7.376, 3.233, 5.252], [0.946, 4.693, 7.254], [4.573, 2.383, 13.841], [5.579, 10.469, 10.752], [6.876, 3.673, 9.175], [5.668, 2.308, 6.777], [5.333, 10.154, 12.341], [1.763, 2.085, 10.533], [7.638, 4.477, 6.293], [6.996, 4.697, 10.403], [6.971, 2.122, 9.7], [7.037, 1.801, 6.037], [3.736, 7.984, 9.072], [10.29, 9.484, 12.845], [0.013, 10.296, 9.802], [4.227, 7.091, 6.666], [0.634, 2.072, 6.845], [2.06, 8.692, 7.147], [7.028, 5.718, 15.383], [4.629, 3.734, 12.888], [3.66, 5.615, 10.258], [4.19, 9.121, 12.93], [3.21, 2.32, 11.066], [7.039, 5.666, 12.778], [10.15, 5.696, 7.277], [6.965, 6.123, 11.2], [1.544, 3.213, 7.583], [5.978, 0.838, 9.424], [6.539, 0.26, 5.66], [0.088, 8.867, 8.979], [5.784, 6.479, 8.642], [7.687, 3.846, 7.791], [4.573, 2.698, 7.903], [3.55, 7.823, 13.683], [4.598, 6.769, 9.759], [0.469, 8.68, 7.397], [9.09, 5.178, 6.152], [5.673, 7.065, 11.009], [5.279, 3.87, 8.817], [2.364, 7.356, 12.673], [10.352, 9.984, 6.621], [3.237, 2.123, 14.719], [7.541, 9.726, 14.193], [9.738, 0.863, 8.752], [10.488, 3.891, 12.356], [5.798, 6.813, 7.035], [9.656, 5.966, 10.348], [4.536, 1.378, 8.858], [9.944, 0.983, 7.151], [3.575, 8.362, 7.483], [6.72, 9.46, 12.808], [6.461, 5.6, 6.206], [1.126, 9.828, 13.602], [6.073, 9.755, 6.876], [5.027, 1.093, 13.016], [9.519, 5.755, 8.77], [6.605, 8.215, 6.724], [3.15, 3.108, 7.242], [6.627, 10.364, 8.292], [1.504, 2.949, 9.17], [10.481, 7.232, 6.88], [4.72, 1.548, 20.931], [0.929, 8.141, 17.126], [1.218, 8.269, 22.321], [1.215, 9.523, 20.737], [8.638, 7.892, 17.779], [6.466, 5.685, 21.22], [8.24, 2.948, 16.441], [1.22, 6.798, 20.933], [6.466, 4.31, 22.691], [8.214, 9.525, 20.738], [9.967, 5.686, 21.22], [4.719, 3.018, 22.322], [3.211, 8.418, 18.325], [1.208, 4.11, 18.569], [1.348, 9.65, 18.542], [9.961, 3.145, 18.708], [8.217, 6.801, 20.93], [9.857, 5.768, 15.44], [5.649, 3.007, 14.98], [1.221, 4.272, 20.741], [6.104, 8.586, 17.994], [6.418, 0.321, 19.199], [2.922, 6.846, 17.165], [10.075, 6.585, 17.371], [2.754, 1.782, 16.6], [2.969, 1.87, 22.748], [2.967, 4.311, 22.699], [1.666, 0.146, 16.761], [8.078, 3.758, 18.6], [9.963, 1.871, 22.748], [2.969, 7.122, 22.748], [6.182, 3.01, 18.102], [0.994, 2.968, 16.503], [4.688, 4.367, 18.606], [10.243, 7.718, 12.996], [6.467, 9.562, 22.696], [8.218, 1.553, 20.922], [4.718, 6.8, 20.929], [2.889, 0.352, 19.117], [9.965, 0.435, 21.221], [6.619, 1.625, 16.46], [6.466, 7.119, 22.747], [9.967, 7.121, 22.746], [4.724, 9.524, 20.736], [4.715, 4.273, 20.74], [2.967, 0.436, 21.22], [1.424, 5.516, 17.049], [8.461, 5.289, 17.519], [1.216, 1.548, 20.938], [4.721, 9.916, 18.55], [4.719, 8.269, 22.32], [10.009, 10.303, 19.04], [2.968, 9.562, 22.689], [8.217, 3.019, 22.317], [5.673, 5.039, 14.175], [8.017, 0.441, 17.17], [8.218, 4.277, 20.735], [6.472, 1.868, 22.745], [8.217, 8.27, 22.322], [9.966, 4.313, 22.692], [6.47, 0.433, 21.22], [2.986, 5.552, 19.077], [3.08, 3.108, 18.135], [9.848, 3.719, 15.65], [8.047, 9.651, 18.555], [4.655, 0.818, 17.002], [1.217, 3.021, 22.325], [2.963, 7.983, 15.238], [2.968, 5.683, 21.225], [9.962, 9.562, 22.693], [10.41, 5.728, 19.12], [6.418, 5.432, 19.094], [9.061, 10.049, 13.722], [4.552, 6.573, 13.888], [9.71, 3.432, 13.705], [6.821, 0.457, 14.89], [4.08, 3.952, 10.998], [1.459, 9.277, 15.394], [4.634, 5.744, 17.005], [6.766, 6.702, 17.296], [8.476, 6.691, 14.119]]}, "structure_after_r2SCAN": {"cell_angstrom": [10.5, 10.5, 28.0], "elements": "O O O O O O O O O O Si O O Si O Si O Si Si Si O O Si O Si Si O O O O O O O O O Si Si Si Si O O O O Si Si Si Si O O O O O O Si O Si Si Si O Si Si O O O Si O O O O O O O O O Hf O O Hf O O O O Hf Hf O Hf Hf O O O O O O O Hf Hf Hf O O O Hf O O O O Hf O O O O O Hf Hf O O O O Hf O O O Hf Hf O O Hf Hf O O O Hf O Hf O O Hf Hf O Hf O Hf O O O O O O O Mg Mg O Tm Tm", "tags": "111111010110011001101100110001111110100000001100101011010100010101000000212212122222111121121111122112211112221212222211212122112222211111212211111111111", "positions_angstrom": [[1.342, 5.24, 12.629], [0.764, 6.718, 10.558], [9.933, 9.935, 11.258], [1.436, 0.546, 10.141], [9.706, 4.758, 11.274], [0.738, 2.673, 11.66], [4.453, 9.65, 7.013], [7.408, 8.552, 15.087], [8.537, 1.467, 6.565], [8.501, 6.987, 10.747], [1.31, 6.78, 12.095], [7.376, 3.233, 5.252], [0.946, 4.693, 7.254], [4.93, 2.681, 13.78], [5.648, 10.497, 10.741], [6.876, 3.673, 9.175], [5.668, 2.308, 6.777], [5.497, 10.382, 12.338], [1.803, 2.099, 10.534], [7.638, 4.477, 6.293], [7.089, 4.753, 10.354], [6.967, 2.13, 9.7], [7.037, 1.801, 6.037], [3.736, 7.984, 9.072], [10.456, 9.453, 12.727], [0.031, 10.317, 9.782], [4.227, 7.091, 6.666], [0.634, 2.072, 6.845], [2.06, 8.692, 7.147], [7.422, 5.954, 15.212], [4.928, 3.992, 12.795], [3.697, 5.685, 10.327], [4.334, 9.393, 12.866], [3.255, 2.367, 11.058], [7.276, 5.914, 12.682], [10.15, 5.696, 7.277], [7.097, 6.225, 11.086], [1.544, 3.213, 7.583], [5.978, 0.838, 9.424], [6.539, 0.26, 5.66], [0.088, 8.867, 8.979], [5.784, 6.479, 8.642], [7.687, 3.846, 7.791], [4.573, 2.698, 7.903], [3.775, 8.038, 13.544], [4.636, 6.812, 9.776], [0.469, 8.68, 7.397], [9.09, 5.178, 6.152], [5.78, 7.153, 10.95], [5.279, 3.87, 8.817], [2.661, 7.518, 12.476], [10.352, 9.984, 6.621], [3.612, 2.546, 14.694], [7.641, 9.912, 14.239], [9.738, 0.863, 8.752], [10.732, 4.036, 12.324], [5.798, 6.813, 7.035], [9.794, 6.072, 10.31], [4.536, 1.378, 8.858], [9.944, 0.983, 7.151], [3.575, 8.362, 7.483], [6.883, 9.715, 12.819], [6.461, 5.6, 6.206], [1.209, 10.083, 13.423], [6.073, 9.755, 6.876], [5.283, 1.349, 12.976], [9.519, 5.755, 8.77], [6.605, 8.215, 6.724], [3.15, 3.108, 7.242], [6.627, 10.364, 8.292], [1.504, 2.949, 9.17], [10.481, 7.232, 6.88], [5.216, 2.324, 20.683], [1.403, 8.746, 16.993], [1.714, 9.045, 22.073], [1.711, 10.299, 20.49], [9.109, 8.582, 17.406], [6.962, 6.461, 20.973], [8.655, 3.528, 16.388], [1.716, 7.574, 20.685], [6.962, 5.086, 22.443], [8.71, 10.301, 20.49], [10.463, 6.462, 20.973], [5.215, 3.794, 22.075], [3.699, 9.1, 18.096], [1.678, 4.795, 18.365], [1.816, 10.296, 18.32], [10.392, 3.922, 18.475], [8.713, 7.577, 20.683], [10.227, 6.331, 15.201], [6.081, 3.302, 14.839], [1.716, 5.048, 20.493], [6.621, 9.217, 17.92], [6.941, 1.069, 18.898], [3.326, 7.458, 17.013], [10.512, 7.228, 17.099], [3.196, 2.329, 16.606], [3.465, 2.646, 22.5], [3.463, 5.087, 22.451], [2.063, 0.722, 16.527], [8.468, 4.478, 18.393], [10.458, 2.648, 22.5], [3.465, 7.898, 22.501], [6.581, 3.68, 17.893], [1.475, 3.542, 16.43], [5.163, 5.059, 18.378], [10.598, 7.743, 12.745], [6.963, 10.338, 22.448], [8.714, 2.329, 20.674], [5.213, 7.576, 20.681], [3.346, 1.092, 18.821], [10.461, 1.211, 20.974], [7.111, 2.128, 16.38], [6.962, 7.895, 22.5], [10.463, 7.897, 22.499], [5.219, 10.3, 20.488], [5.21, 5.049, 20.492], [3.463, 1.212, 20.973], [1.834, 6.114, 16.791], [8.897, 5.976, 17.304], [1.712, 2.324, 20.69], [5.22, 10.534, 18.36], [5.215, 9.045, 22.073], [10.501, 10.994, 18.825], [3.464, 10.338, 22.442], [8.713, 3.795, 22.069], [5.972, 5.332, 14.116], [8.62, 0.985, 16.894], [8.713, 5.053, 20.487], [6.968, 2.644, 22.498], [8.712, 9.046, 22.074], [10.462, 5.089, 22.444], [6.966, 1.209, 20.972], [3.438, 6.297, 18.84], [3.552, 3.804, 18.017], [10.285, 4.296, 15.632], [8.564, 10.276, 18.329], [5.135, 1.38, 16.818], [1.713, 3.797, 22.077], [3.203, 8.375, 15.05], [3.464, 6.459, 20.978], [10.458, 10.339, 22.445], [10.885, 6.486, 18.885], [6.889, 6.128, 18.859], [9.192, 9.51, 13.771], [4.801, 6.836, 13.811], [10.065, 3.75, 13.771], [7.264, 0.838, 14.809], [4.129, 4.01, 11.014], [1.838, 9.83, 15.19], [5.058, 6.379, 16.764], [7.189, 7.376, 16.947], [8.676, 7.133, 13.942]]}, "notes_on_the_results": {"known_limit": "Where our DFT code holds a lanthanide's 4f shell in the core, it uses pslibrary's PAW files with an added f projector. That projector was set by agreement with VASP, so a repeat in VASP isn't wholly independent. "}, "run_times": ["melt and quench of 2 cells with the learned potential PET-MAD, 64 runs (153 atoms): 1,889 to 3,567 s each on 4 vCPUs (AMD EPYC, Intel Xeon).", "r²SCAN relaxation in our DFT code, 128 runs (153 atoms): 100 to 646 s each on 16 vCPUs (AMD EPYC, Intel Xeon).", "HSE06 single point in our DFT code, 4 runs (153 atoms): 414 to 759 s each on 16 vCPUs (AMD EPYC)."]}